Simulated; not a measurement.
{"formula": "Sr2AgAu3Sn4", "space_group": "P-4m2", "property": "Mössbauer parameters", "of": {"nucleus": "197Au"}, "method": {"name": "r²SCAN", "program": "dft", "known_error": "Those of linear gold(I) were 11 to 38% too small, and those of square-planar gold(III) up to 1.9 mm/s off, most of all where the measured one is near zero."}, "notes": ["Spin–orbit coupling is left out, which can move the gradients at and beside Au and Sn. In our tests it moved some heavy elements' by next to nothing, and Bi's in Bi₂Se₃ by over half.", "The line was fitted to shifts from −1.47 to +2.45 mm/s, so one outside that range may be further off."], "caution": "Some of these results are doubtful; see the notes after them.", "values": {"sites": {"Au1": {"isomer_shift_mm_per_s": null, "quadrupole_splitting_mm_per_s": -0.49, "Vzz_1e21_V_per_m2": -4.6, "asymmetry": 0, "Vzz_axis": "along c"}, "Au2": {"isomer_shift_mm_per_s": null, "quadrupole_splitting_mm_per_s": -0.61, "Vzz_1e21_V_per_m2": -5.78, "asymmetry": 0.12, "Vzz_axis": "along c (towards a neighbouring Sn)"}}}, "structure": {"cell": {"a": 4.687, "c": 11.454}, "sites": [["Sr", "2g", 0, 0.5, 0.2413], ["Ag", "1a", 0, 0, 0], ["Au", "1b", 0.5, 0.5, 0], ["Au", "2g", 0, 0.5, 0.6361], ["Sn", "1c", 0.5, 0.5, 0.5], ["Sn", "1d", 0, 0, 0.5], ["Sn", "2g", 0, 0.5, 0.8705]], "relaxed_in": "r²SCAN", "starting_structure": "a calculated one from the Alexandria database"}, "ground_state": {"method": "r²SCAN", "program": "dft", "energy_above_hull_meV_per_atom": 0, "magnetic_order": "none"}, "notes_on_the_results": {"notes": ["The parameters are for atoms at rest. Velocities are for the γ ray of 77.3 keV. The splitting has the sign of eQVzz, for the ground level's tabulated quadrupole moment Q of +547 mb (Stone, IAEA, INDC(NDS)-0833, 2021). A site's number counts its element's sites in the structure's order.", "At Au1 the isomer shift comes out as +2.52 mm/s.", "At Au1, a coarser mesh of k-points changes the quadrupole splitting by 0.06 mm/s.", "At Au2 the isomer shift comes out as +3.45 mm/s.", "At Au2, a coarser mesh of k-points changes the quadrupole splitting by 0.03 mm/s.", "By Löwdin's projections in the DFT code, Au1's d orbitals hold 9.65 electrons, and dxy + dx²−y² − (dxz + dyz)/2 − dz² is +0.01, with z along the axis of Vzz; Au2's d orbitals hold 9.62 electrons, and dxy + dx²−y² − (dxz + dyz)/2 − dz² is 0.00, with z along the axis of Vzz. These counts move charge from anions to cations, so they compare only between sites with like neighbours, and to about 0.03 electron. A positive imbalance makes Vzz more positive, but uneven p orbitals, which aren't counted, often outweigh it.", "The isomer shift is against a source in Pt, from the density at the nucleus by a straight line that is fitted to the measured shifts of 12 sites. It misses those by nearly a fifth of their range, so the shift isn't given as a value."]}, "run_times": {"this_property": ["r²SCAN single point with electric field gradients (10 atoms, 1,568 k-points): 94 s on 4 vCPUs (Intel Xeon).", "r²SCAN single point with electric field gradients on a coarser k-mesh as a check (10 atoms, 768 k-points): 49 s on 4 vCPUs (Intel Xeon).", "r²SCAN single point (10 atoms, 384 k-points): 54 s on 4 vCPUs (AMD EPYC).", "Together these used 13 vCPU-minutes."]}}